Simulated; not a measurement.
{"formula": "MgHf", "space_group": "P-3m1", "property": "orbital make-up of the electronic states", "method": {"name": "r²SCAN, with Löwdin's projections of the states", "program": "our DFT code", "known_error": "In our tests on 61 crystals, our DFT code and VASP agreed within 0.05 eV on a centre and 1 point on a share nine times in ten, but another choice of orbitals often changes a share by 10 to 60% of itself, and typically moves a centre by 0.1 eV, or by 0.3 for an early metal's d and 0.7 for a metal's p."}, "notes": ["Our DFT code projects the states on free atoms' orbitals, made orthogonal by Löwdin's method, and our own script averages over energy, so counts and shares are approximate.", "A shell's centre is the mean energy of the middle 80% of its filled states, over all its element's atoms, and its marks are the means around their 10% and 90% points. Its count includes its share of the bonds, so a formally empty shell has one too.", "Energies are from the Fermi level, and states are counted down to −17 eV. A shell may have gaps between its marks, so its centre is a mean and needn't be a level. Weight in a distant band can pull a mark far out, and the centre too.", "Densities of states are of both spins, and are converged to about 5%, except beside narrow peaks and in dips. Those at the Fermi level are averaged over about 0.1 eV, so beside a steep edge they take in its tail.", "These states are calculated without spin–orbit coupling, which would split Hf 5d."], "caution": "Some of these results are doubtful; see the notes after them.", "values": {"filled_shells": {"Hf 5d": {"electrons_per_atom": 3.2, "centre_eV": -1.65, "lower_mark_eV": -3.3, "upper_mark_eV": -0.4}}, "states_at_the_fermi_level_per_eV_per_atom": 0.54, "mean_states_per_eV_per_atom_in_ranges_from_the_fermi_level": {"−1.5 to 0 eV": 0.78, "−0.3 to 0 eV": 0.61, "0 to 0.3 eV": 0.52, "0 to 1.5 eV": 0.82}, "shares_at_the_fermi_level_percent": {"Hf 5d": 55, "the rest": 45}, "states_at_the_fermi_level_per_eV_per_atom_of_its_element": {"Hf 5d": 0.6}}, "structure": {"cell": {"a": 3.19, "c": 10.277}, "sites": [["Mg", "2d", "1/3", "2/3", 0.1266], ["Hf", "2d", "1/3", "2/3", 0.6168]], "relaxed_in": "r²SCAN", "starting_structure": "a calculated one from the Alexandria database"}, "ground_state": {"method": "r²SCAN", "program": "our DFT code", "energy_above_hull_meV_per_atom": 45, "magnetic_order": "none"}, "notes_on_the_results": {"notes": ["Within 1.5 eV of the Fermi level the density of states, per eV and atom and averaged over about 0.1 eV, is highest (1.44) at −1.00 eV. It stays above half of that from −1.28 to −0.78 eV. Within 1.5 eV of the Fermi level it is lowest (0.49) at the upper end of that range.", "The rest of the states lies in shells that aren't named, such as most elements' outer s, or in no orbital, as between the atoms. At the Fermi level it is so large that the named shells are a poor description. Most metals' empty p shells aren't projected on, so their neighbours' counts and shares take in part of that weight.", "The remaining notes are on the crystal's structure and ground state.", "The crystal lies 45 meV per atom above another structure of this formula, one from Alexandria in space group P4/nmm."]}, "run_times": {"this_property": ["Our DFT code, r²SCAN single point with density of states (4 atoms, 676 k-points, 4,032-point k-mesh for the density of states): 20 s on 4 vCPUs (AMD EPYC)."]}}